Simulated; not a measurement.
{"formula": "BaTeS2", "space_group": "Imm2", "property": "effective masses", "method": {"name": "r²SCAN+rVV10 without spin–orbit coupling or phonons, as the bare bands' conductivity masses, averaged over each edge's carriers at 300 K", "program": "The DFT code and BoltzTraP2 26.3.1", "known_error": "In our tests against HSE06 with spin–orbit coupling, r²SCAN's mean masses were 8% off for the electrons of 12 semiconductors and 13% off for the holes of nine, which were mostly too light."}, "notes": ["A carrier's mass is the harmonic mean over directions.", "The distance to the next band is the least at one k-point, among the states within 0.1 eV of the edge.", "Spin–orbit coupling on its heavy atoms can change the masses markedly.", "Coordinates of k are in the reciprocal axes of the conventional cell.", "The remaining notes are on the crystal's structure and ground state.", "Without spin–orbit coupling, a narrow gap in r²SCAN+rVV10 of a compound of Sb, Te, Hg or Tl can be too wide as well as too narrow."], "caution": "The crystal's structure or ground state is in some doubt; see the notes after the results.", "structure": {"cell": {"a": 5.018, "b": 8.851, "c": 5.477}, "sites": [["Ba", "2a", 0, 0, 0], ["Te", "2b", 0, 0.5, 0.0164], ["S", "4d", 0, 0.3016, 0.3168]], "relaxed_in": "r²SCAN+rVV10", "starting_structure": "a calculated one from the Alexandria database"}, "values": {"electron_mass_mₑ": 1.4, "electron_masses_by_direction_mₑ": {"along b": 1.1, "along c": 1.3, "along a": 1.9}, "electron_density_of_states_mass_mₑ": 2.3, "effective_density_of_conduction_states_at_300_K_per_cm3": 8.6e+19, "conduction_bottom_at": "near k = (0, 0.44, 0)", "distance_to_the_next_conduction_band_eV": 0.56, "hole_mass_mₑ": 0.62, "hole_masses_by_direction_mₑ": {"along a": 0.37, "along b": 0.65, "along c": 1.8}, "hole_density_of_states_mass_mₑ": 0.68, "effective_density_of_valence_states_at_300_K_per_cm3": 1.4e+19, "valence_top_at": "zone-boundary point k = (0, 1, 0)", "distance_to_the_next_valence_band_eV": 1.58}, "ground_state": {"method": "r²SCAN+rVV10", "program": "dft", "energy_above_hull_meV_per_atom": 62, "magnetic_order": "none"}, "notes_on_the_results": {"notes": ["The remaining notes are on the crystal's structure and ground state.", "The crystal's relaxation moved far from the starting structure.", "The crystal's relaxation began in space group Cm with 4 atoms in the primitive cell, and ended within 0.03 Å of the higher symmetry of space group Imm2."]}, "run_times": {"this_property": ["r²SCAN+rVV10 single point with band energies, 4 runs (4 atoms, 72 k-points): from 8 s (bands at 1 k-point) to 31 s (bands at 294 k-points) on 4 vCPUs (AMD EPYC), summing to 74 s.", "r²SCAN+rVV10 single point with band energies, 2 runs (4 atoms, 72 k-points, bands at 320 k-points): 7 to 10 s each on 16 vCPUs (AMD EPYC).", "BoltzTraP2, band interpolation and Boltzmann transport (4 atoms, 3 bands, 648 irreducible k-points): 9 s on 4 vCPUs (AMD EPYC).", "Together these used 10 vCPU-minutes."]}}